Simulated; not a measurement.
{"formula": "Ca2Cu4SnSb3", "space_group": "P-4m2", "property": "relaxed structure and formation energy", "method": {"name": "r²SCAN", "program": "dft", "known_error": "On compounds other than oxides and halides in our tests, it missed measured formation enthalpies by 0.06 eV per atom and volumes by 1.6% on average. Its competing phases and elements may have used any of our builds. Put on one zero, their energies agreed within 0.13 meV per atom in nine of ten, but about one magnetic run in fifty ended in another state."}, "notes": ["A learned potential took the relaxation's first steps, and DFT finished it. No distortion of lower symmetry was looked for, except any that an order of spins or orbitals brings, so the crystal may be unstable against one.", "The values with spin–orbit coupling rest on a further run, with no atom moved. All the others leave it out.", "The hull is built from a list of measured and predicted phases of these elements, in the same method. Most of those were relaxed by a learned potential and then loosely by DFT, which in a few left the potential's cell as it was.", "In our tests the cohesive energies of 22 transition metals missed by 0.4 eV per atom on average, and a compound carries its elements' errors in proportion.", "The states at the Fermi level are averaged over about 0.1 eV.", "A label such as Cu1 counts that element's sites, in the structure's order.", "Our list of phases has no other structure of this formula, so none was compared.", "r²SCAN puts grey tin, the reference for Sn, about 0.1 eV per atom too far below white tin, the metal (against the real difference in Mehl et al., arXiv:2010.07168). So a metal's formation energy can be about 0.1 eV too high for each Sn atom, as our fit to measured intermetallics also finds, with a wide scatter. That changes its energy above the hull only where elemental Sn is a competing phase."], "values": {"formation_energy_eV_per_atom": -0.432, "energy_above_hull_meV_per_atom": 47, "cohesive_energy_eV_per_atom": 3.5, "band_gap_eV": 0.0, "states_at_fermi_level_per_eV_per_atom": 0.3, "unenhanced_sommerfeld_coefficient_mJ_per_K2_per_mol_of_atoms": 0.7, "density_g_per_cm3": 6.39, "volume_Å3_per_atom": 21.25, "magnetic_order": "none", "formation_energy_with_spin_orbit_eV_per_atom": -0.43, "band_gap_with_spin_orbit_eV": 0.0, "states_at_fermi_level_with_spin_orbit_per_eV_per_atom": 0.28, "dimensions_of_bonding": 3, "is_polar": false, "nearest_neighbours_Å": {"Cu–Sb": 2.52, "Cu–Sn": 2.68, "Ca–Sb": 3.29}, "neighbours": {"Ca": "6 Sb (4 at 3.29 and 2 at 3.67 Å), 8 Cu (4 at 3.38 and 4 at 3.41 Å) and 2 Sn at 3.67 Å [1 more Sb at 4.05 Å]", "Cu1 and Cu2": "4 Sb at 2.64 Å, 4 Cu at 3.10 Å and 4 Ca at 3.38 Å", "Cu3": "3 Sb (1 at 2.52 and 2 at 2.68 Å), 2 Sn at 2.68 Å and 4 Ca at 3.41 Å", "Sn": "4 Cu at 2.68 Å, 4 Sb at 3.10 Å and 4 Ca at 3.67 Å [distorted cuboctahedron]", "Sb1": "4 Cu at 2.68 Å, 4 Sn at 3.10 Å and 4 Ca at 3.67 Å [distorted cuboctahedron]", "Sb2": "5 Cu (1 at 2.52 and 4 at 2.64 Å) and 4 Ca at 3.29 Å"}, "lowest_mixture_of_other_formulas": [{"formula": "CaCuSb", "space_group": "P6_3/mmc", "share_of_atoms": 0.6, "formation_energy_eV_per_atom": -0.791, "structure_is_from": "the Materials Project"}, {"formula": "SnSb", "space_group": "C2/m", "share_of_atoms": 0.2, "formation_energy_eV_per_atom": -0.019, "structure_is_by_analogy": true}, {"formula": "Cu", "share_of_atoms": 0.2}], "energy_above_that_mixture_meV_per_atom": 47}, "structure": {"cell": {"a": 4.385, "c": 11.049}, "sites": [["Ca", "2g", 0, 0.5, 0.2333], ["Cu", "1a", 0, 0, 0], ["Cu", "1b", 0.5, 0.5, 0], ["Cu", "2g", 0, 0.5, 0.6394], ["Sn", "1c", 0.5, 0.5, 0.5], ["Sb", "1d", 0, 0, 0.5], ["Sb", "2g", 0, 0.5, 0.8671]], "relaxed_in": "r²SCAN", "before_relaxation": {"source": "a guess, made by putting other elements into a known structure and scaling its cell", "space_group": "P-4m2", "cell": {"a": 4.518, "c": 10.585}, "sites": [["Ca", "2g", 0, 0.5, 0.2372], ["Cu", "1a", 0, 0, 0], ["Cu", "1b", 0.5, 0.5, 0], ["Cu", "2g", 0, 0.5, 0.632], ["Sn", "1c", 0.5, 0.5, 0.5], ["Sb", "1d", 0, 0, 0.5], ["Sb", "2g", 0, 0.5, 0.8753]]}}, "notes_on_the_results": {"notes": ["The formation energy is relative to fcc Ca, fcc Cu, grey Sn and rhombohedral Sb.", "No lower state came from starting with parallel spins."]}, "run_times": {"relaxation_and_ground_state": ["The learned potential PET-MAD, first guess at the structure, which DFT may not use (10 atoms): 17 s on 4 vCPUs (Intel Xeon).", "r²SCAN single point, 5 runs (10 atoms): from 13 s (144 k-points, light settings) to 34 s (144 k-points, spin-polarised, light settings) on 4 vCPUs (Intel Xeon), summing to 2.0 min.", "r²SCAN relaxation, 2 runs (10 atoms): 14 s (196 k-points, 5 steps) and 21 s (384 k-points, 4 steps) on 16 vCPUs (Intel Xeon).", "r²SCAN single point with band energies (10 atoms, 200 k-points, bands at 121 k-points): 30 s on 16 vCPUs (Intel Xeon).", "r²SCAN single point with density of states (10 atoms, 147 k-points, 1,176-point k-mesh for the density of states): 16 s on 16 vCPUs (Intel Xeon).", "r²SCAN+SOC single point with density of states (10 atoms, 147 k-points, 1,176-point k-mesh for the density of states): 56 s on 16 vCPUs (Intel Xeon).", "Together these used 46 vCPU-minutes."]}}